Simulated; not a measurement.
{"formula": "Ni3Sn", "space_group": "Fm-3m", "property": "plasma frequency and Fermi velocity", "method": {"name": "r²SCAN", "program": "The DFT code and BoltzTraP2 26.3.1", "known_error": "In our tests on 28 metals, its plasma frequencies missed the measured ones by 13% in the median and were mostly too high, most of all in the magnets Fe and FeSn, at 1.7 and 2.6 times the measured."}, "notes": ["BoltzTraP2 interpolated the bands from 145 irreducible k-points. The sums over the Fermi surface are at 300 K, without spin–orbit coupling. The plasma frequency is Drude's, unscreened. All electrons are taken to have one mean free path λ, which isn't calculated. Correlations that make electrons heavier are left out."], "caution": "The crystal's structure or ground state is in some doubt; see the notes after the results.", "structure": {"cell": {"a": 5.864}, "sites": [["Ni", "4a", 0, 0, 0], ["Ni", "8c", 0.25, 0.25, 0.25], ["Sn", "4b", 0.5, 0.5, 0.5]], "relaxed_in": "r²SCAN", "starting_structure": "a calculated one from the Materials Project"}, "values": {"plasma_frequency_eV": 5.99, "rms_fermi_velocity_1e5_m_per_s": 5.16, "resistivity_times_mean_free_path_1e-16_ohm_m2": 7.11}, "ground_state": {"method": "r²SCAN", "program": "dft", "energy_above_hull_meV_per_atom": 56, "magnetic_order": "none"}, "notes_on_the_results": {"notes": ["The remaining notes are on the crystal's structure and ground state.", "Another structure of this formula, a measured one (COD 9014799) in space group Pm-3m, lies 51 meV per atom below the crystal."]}, "run_times": {"this_property": ["r²SCAN single point with band energies, 3 runs (4 atoms, 1,024 k-points): from 3 s (bands at 56 k-points) to 5 s (bands at 320 k-points) on 4 vCPUs (AMD EPYC), summing to 12 s.", "BoltzTraP2, band interpolation and Boltzmann transport, 2 runs (4 atoms, 4 bands): 14 s (56 irreducible k-points) and 17 s (145 irreducible k-points) on 4 vCPUs (AMD EPYC).", "Together these used 2.9 vCPU-minutes."]}}